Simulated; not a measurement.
{"formula": "NaSe2", "space_group": "I-42d", "property": "orbital make-up of the electronic states", "method": {"name": "r²SCAN+rVV10, with Löwdin's projections of the states", "program": "our DFT code", "known_error": "In our tests on 61 crystals, our DFT code and VASP agreed within 0.05 eV on a centre and 1 point on a share nine times in ten, but another choice of orbitals often changes a share by 10 to 60% of itself, and typically moves a centre by 0.1 eV, or by 0.3 for an early metal's d and 0.7 for a metal's p."}, "notes": ["Our DFT code projects the states on free atoms' orbitals, made orthogonal by Löwdin's method, and our own script averages over energy, so counts and shares are approximate.", "A shell's centre is the mean energy of the middle 80% of its filled states, over all its element's atoms, and its marks are the means around their 10% and 90% points. Its count includes its share of the bonds, so a formally empty shell has one too.", "Energies are from the valence-band top, and states are counted down to −17 eV. A shell may have gaps between its marks, so its centre is a mean and needn't be a level. Weight in a distant band can pull a mark far out, and the centre too.", "The shares of the highest filled and the lowest empty state are means over any states that are degenerate with them. Those within 0.3 eV can differ, since a flatter band nearby can outweigh that state.", "The rest of the states lies in shells that aren't named, such as most elements' outer s, or in no orbital, as between the atoms. Most metals' empty p shells aren't projected on, so their neighbours' counts and shares take in part of that weight.", "These states are calculated without spin–orbit coupling, which would split Se 4p.", "The remaining notes are on the crystal's structure and ground state.", "The gap in r²SCAN+rVV10 is typically 20 to 30% too narrow, by our tests."], "values": {"filled_shells": {"Se 4p": {"electrons_per_atom": 4.4, "centre_eV": -2.37, "lower_mark_eV": -5.8, "upper_mark_eV": -0.3}}, "shares_within_0.3_eV_of_the_valence_band_top_percent": {"Se 4p": 97, "the rest": 3}, "shares_within_0.3_eV_of_the_conduction_band_bottom_percent": {"Se 4p": 85, "the rest": 15}, "shares_of_the_highest_filled_state_percent": {"Se 4p": 97, "the rest": 3}, "shares_of_the_lowest_empty_state_percent": {"Se 4p": 85, "the rest": 15}}, "structure": {"cell": {"a": 10.165, "c": 11.973}, "sites": [["Na", "8c", 0, 0, 0.193], ["Na", "8d", 0.2513, 0.25, 0.125], ["Se", "16e", 0.0186, 0.2292, 0.9551], ["Se", "16e", 0.1204, 0.64, 0.6572]], "relaxed_in": "r²SCAN+rVV10", "starting_structure": "a measured one from the Crystallography Open Database"}, "ground_state": {"method": "r²SCAN+rVV10", "program": "our DFT code", "energy_above_hull_meV_per_atom": 1, "magnetic_order": "none"}, "run_times": {"this_property": ["Our DFT code, r²SCAN+rVV10 single point with density of states (24 atoms, 4×4×4 k-mesh, 8×8×8 k-mesh for the density of states): 1.7 min on 16 vCPUs (AMD EPYC)."]}}